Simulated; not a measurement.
{"formula": "Ba4Cu2Sc2O9", "space_group": "Fmmm", "property": "magnetic ground state among collinear orders", "method": {"name": "r²SCAN", "program": "dft", "known_error": "On insulators without a U in our tests, it told rightly whether a magnet has a net moment or is an antiferromagnet in 124 of 135, missed measured ordered moments by 0.4 μB on average, and gave an order to 9 of 22 that really have none. Its competing phases and elements may have used one too. Put on one zero, their energies agreed within 0.13 meV per atom in nine of ten, but about one magnetic run in fifty ended in another state."}, "notes": ["The moments are spins alone, and a site's is that within a sphere whose radius is about 0.4 of its atom's shortest bond.", "A label such as O4 counts that element's sites, in the structure's order.", "r²SCAN binds monovalent Cu in oxides too weakly against divalent Cu and the metal, by about 0.1 eV for each Cu atom in our test against measurement. So it makes Cu₂O unstable against CuO and Cu, though the real one is stable."], "caution": "Some of these results are doubtful; see the notes after them.", "structure": {"cell": {"a": 8.25, "b": 8.325, "c": 15.844}, "sites": [["Ba", "16n", 0.2463, 0, 0.1323], ["Cu", "8h", 0, 0.2281, 0], ["Sc", "8c", 0, 0.25, 0.25], ["O", "4a", 0, 0, 0], ["O", "8f", 0.25, 0.25, 0.25], ["O", "8i", 0, 0, 0.244], ["O", "16m", 0, 0.2314, 0.3884]], "relaxed_in": "r²SCAN", "starting_structure": "a calculated one from the Materials Project"}, "values": {"magnetic_order": "antiferromagnetic", "kind_of_order_is_decided_in_this_method": true, "net_moment_μB_per_formula_unit": 0.0, "site_moments_μB": {"Cu": [0.23, -0.23], "O4": [0.04, -0.04]}, "list_of_orders": [{"order": "the ground state's order (spins opposed in all of the Cu–Cu pairs at 3.80 Å, half at 4.14 Å and half at 7.93 Å)", "energy_meV_per_magnetic_atom": -3.8}, {"order": "spins opposed in all of the Cu–Cu pairs at 3.80 Å, none at 4.14 Å and none at 7.93 Å", "energy_meV_per_magnetic_atom": -3.7}, {"order": "spins opposed in all of the Cu–Cu pairs at 3.80 Å, all at 4.14 Å and none at 7.93 Å", "energy_meV_per_magnetic_atom": -3.6}, {"order": "spins opposed in all of the Cu–Cu pairs at 3.80 Å, none at 4.14 Å and all at 7.93 Å", "energy_meV_per_magnetic_atom": -3.6}, {"order": "no moments", "energy_meV_per_magnetic_atom": 0}]}, "ground_state": {"method": "r²SCAN", "program": "dft", "energy_above_hull_meV_per_atom": 8}, "notes_on_the_results": {"notes": ["By their coarse meshes of k-points, the list's energies can be several meV off.", "Spins are opposed in all of the Cu–Cu pairs at 3.80 Å and in half at 4.14 Å. The spins form (111) layers 2.5 to 3.0 Å apart, two up and two down. The pairs that O bridges at over 140° are Cu–O–Cu at 3.80 Å (180°), all opposed.", "This is the lowest state found from ten collinear starts. The list's distances and energies, per Cu, are from rougher runs with fewer k-points, on the structure relaxed from parallel spins. With the full k-points, and relaxed only where that promised a gain, this state lies 3.8 meV per Cu below the state without moments. Relaxing this order promised next to no gain, so its structure is the one to which the parallel start relaxed. The list leaves out further states, from −3.5 up.", "Where a spin is spread over several atoms, as here, the gap in r²SCAN was typically about half of HSE06's in our tests."]}}